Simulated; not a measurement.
{"formula": "HfTaFe4", "space_group": "F-43m", "property": "plasma frequency and Fermi velocity", "method": {"name": "r²SCAN", "program": "The DFT code and BoltzTraP2 26.3.1", "known_error": "In our tests on 28 metals, its plasma frequencies missed the measured ones by 13% in the median and were mostly too high, most of all in the magnets Fe and FeSn, at 1.7 and 2.6 times the measured."}, "notes": ["BoltzTraP2 interpolated the bands from 104 irreducible k-points. The sums over the Fermi surface are at 300 K, without spin–orbit coupling. The plasma frequency is Drude's, unscreened. All electrons are taken to have one mean free path λ, which isn't calculated. Correlations that make electrons heavier are left out.", "These are the figures of the magnetic order that is given, and can change much with that order.", "The remaining notes are on the crystal's structure and ground state.", "r²SCAN puts the magnetic metals Cr, Fe and Co too low in energy beside many of their compounds, so one that has been made can seem unstable, most of all where that element is among its competing phases.", "r²SCAN can give a metal moments that are too large, or that the real one lacks, and can choose the wrong order."], "structure": {"cell": {"a": 6.938}, "sites": [["Hf", "4a", 0, 0, 0], ["Ta", "4c", 0.25, 0.25, 0.25], ["Fe", "16e", 0.6248, 0.6248, 0.6248]], "relaxed_in": "r²SCAN", "starting_structure": "a calculated one from the Alexandria database"}, "values": {"plasma_frequency_eV": 3.55, "rms_fermi_velocity_1e5_m_per_s": 3.41, "resistivity_times_mean_free_path_1e-16_ohm_m2": 13.9, "spin_polarisation_of_current_percent": -16}, "ground_state": {"method": "r²SCAN", "program": "dft", "energy_above_hull_meV_per_atom": 12, "magnetic_order": "ferrimagnetic"}, "notes_on_the_results": {"notes": ["The mean plasma frequency is 2.30 eV for the majority spin and 2.70 eV for the minority spin, which add in squares. In these sums the two spins have 0.29 and 0.29 states per eV and atom, with root-mean-square velocities of 3.13 and 3.67 × 10⁵ m/s. With one relaxation time, the current's spin polarisation is 16%, in favour of the minority spin."]}, "run_times": {"this_property": ["r²SCAN single point with band energies, 2 runs (6 atoms, 1,024 k-points, spin-polarised): 20 s (bands at 45 k-points) and 25 s (bands at 104 k-points) on 4 vCPUs (AMD EPYC).", "r²SCAN single point with band energies (6 atoms, 1,024 k-points, bands at 320 k-points, spin-polarised): 24 s on 16 vCPUs (AMD EPYC).", "BoltzTraP2, band interpolation and Boltzmann transport, 2 runs (6 atoms, 9 bands): 6 s (45 irreducible k-points) and 7 s (104 irreducible k-points) on 4 vCPUs (AMD EPYC).", "Together these used 10 vCPU-minutes."]}}